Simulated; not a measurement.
{"formula": "MgCd4O5", "space_group": "I4/m", "property": "electronic permittivity and Born charges", "method": {"name": "HSE06 perturbation theory, with the ions held, on the structure from r²SCAN", "program": "dft", "known_error": "In our tests of HSE06 on 19 crystals without moments, the electronic permittivity was typically 2% from the measured one, and at worst 35% too low."}, "notes": ["The indices and the reflectance, at normal incidence, hold well below the gap and above the vibrations, and the polarisability is by Clausius and Mossotti's relation. A single permittivity is a mean over directions, and the single index and the reflectance follow from the mean electronic permittivity. The principal indices are listed lowest first, and the birefringence is their spread.", "Tensors have x along a and y in the plane of a and b, and a Born tensor is that of the atom at its site's listed position, with a row for each direction of the field. An element's sites are numbered in the structure's order.", "The structure's stability wasn't tested in HSE06.", "The remaining notes are on the crystal's structure and ground state.", "The gap of an oxide of Zn, Cd, In or tetravalent Sn in r²SCAN is often half the real one."], "caution": "Some of these results are doubtful; see the notes after them.", "structure": {"cell": {"a": 7.316, "c": 4.623}, "sites": [["Mg", "2a", 0, 0, 0], ["Cd", "8h", 0.2016, 0.4023, 0], ["O", "2b", 0, 0, 0.5], ["O", "8h", 0.0878, 0.7193, 0]], "relaxed_in": "r²SCAN", "starting_structure": "a calculated one from the Alexandria database"}, "values": {"electronic_permittivity": 4.72, "refractive_index": 2.17, "principal_refractive_indices": [2.163, 2.163, 2.192], "birefringence": 0.029, "reflectance_below_the_gap": 0.137, "electronic_polarisability_Å3_per_formula_unit": 16.3, "electronic_permittivity_tensor": [[4.68, 0, 0], [0, 4.68, 0], [0, 0, 4.81]], "born_charges_e": [{"site": "Mg", "mean": 2.19, "tensor": [[2.25, 0, 0], [0, 2.25, 0], [0, 0, 2.07]]}, {"site": "Cd", "mean": 2.45, "tensor": [[2.5, 0.04, 0], [0.04, 2.35, 0], [0, 0, 2.5]]}, {"site": "O1", "mean": -2.38, "tensor": [[-2.53, 0.06, 0], [-0.06, -2.53, 0], [0, 0, -2.08]]}, {"site": "O2", "mean": -2.4, "tensor": [[-2.44, -0.07, 0], [-0.04, -2.26, 0], [0, 0, -2.5]]}]}, "ground_state": {"method": "r²SCAN", "program": "dft", "energy_above_hull_meV_per_atom": 45, "magnetic_order": "none"}, "notes_on_the_results": {"notes": ["Where the gap without exact exchange is narrow or closed, as it is here, HSE06's electronic permittivity can be far off."]}, "run_times": {"this_property": ["HSE06 single point (10 atoms, 32 k-points): 10 s on 16 vCPUs (AMD EPYC).", "HSE06 DFPT permittivity and Born charges with their ground state (10 atoms, 32 k-points, further k-points of its own for the field's response): 45 s on 16 vCPUs (AMD EPYC).", "Together these used 15 vCPU-minutes."]}}